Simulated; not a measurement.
{"formula": "MnIn2Se3S", "space_group": "P1", "property": "effective masses", "method": {"name": "r²SCAN+rVV10 without spin–orbit coupling or phonons, as the bare bands' conductivity masses, averaged over each edge's carriers at 300 K", "program": "The DFT code and BoltzTraP2 26.3.1", "known_error": "We have no test on magnets, whose masses depend strongly on the functional."}, "notes": ["A carrier's mass is the harmonic mean over directions.", "The distance to the next band is the least at one k-point, among the states within 0.1 eV of the edge.", "Spin–orbit coupling on its heavy atoms can change the masses markedly.", "The moments are held in their order, which a real crystal may have lost at 300 K. Another order, even of nearly the same energy, can halve or double a heavy mass.", "The remaining notes are on the crystal's structure and ground state.", "Without a U, the gap in r²SCAN+rVV10 of a compound with moments on an open d shell can be several times too narrow.", "r²SCAN+rVV10 can choose the wrong magnetic order, or give one to a crystal that really has none."], "values": {"electron_mass_mₑ": 0.24, "electron_masses_by_direction_mₑ": {"at 10° from [101]": 0.22, "at 8° from b": 0.24, "at 20° from [11−1]": 0.28}, "electron_density_of_states_mass_mₑ": 0.23, "effective_density_of_conduction_states_at_300_K_per_cm3": 2.8e+18, "distance_to_the_next_conduction_band_of_its_spin_eV": 0.77, "hole_mass_mₑ": 1.3, "hole_masses_by_direction_mₑ": {"at 2° from c": 0.56, "at 11° from the normal to the ac plane": 1.8, "normal to the bc plane": 31}, "hole_density_of_states_mass_mₑ": 2.3, "effective_density_of_valence_states_at_300_K_per_cm3": 8.5e+19, "distance_to_the_next_valence_band_of_its_spin_eV": 0.1}, "structure": {"cell": {"a": 5.716, "b": 5.747, "c": 6.998, "alpha": 65.81, "beta": 66.05, "gamma": 89.72}, "sites": [["Mn", "1a", 0, 0, 0], ["In", "1a", 0.2412, 0.7553, 0.5105], ["In", "1a", 0.4861, 0.5055, 0.0067], ["Se", "1a", 0.0746, 0.1372, 0.2755], ["Se", "1a", 0.6351, 0.6019, 0.2749], ["Se", "1a", 0.8556, 0.3611, 0.7379], ["S", "1a", 0.3727, 0.8924, 0.7531]], "relaxed_in": "r²SCAN+rVV10", "starting_structure": "a calculated one from the Open Quantum Materials Database"}, "ground_state": {"method": "r²SCAN+rVV10", "program": "dft", "energy_above_hull_meV_per_atom": 24, "magnetic_order": "antiferromagnetic"}, "notes_on_the_results": {"notes": ["The magnetic cell is twice as large as the crystal's primitive cell. That folds the bands, so the next band can be the same one, brought from another wavevector."]}, "run_times": {"this_property": ["r²SCAN+rVV10 single point with band energies, 5 runs (14 atoms, 120 k-points, spin-polarised): from 70 s (bands at 71 k-points) to 2.1 min (bands at 289 k-points) on 16 vCPUs (AMD EPYC), summing to 8.3 min.", "BoltzTraP2, band interpolation and Boltzmann transport (14 atoms, 8 bands, 593 irreducible k-points): 5 s on 4 vCPUs (AMD EPYC).", "Together these used 2.2 vCPU-hours."]}}